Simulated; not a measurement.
{"formula": "Y5Co2B6", "space_group": "R-3m", "property": "electric field gradients and quadrupole couplings", "method": {"name": "r²SCAN", "program": "dft", "known_error": "In our tests on 74 crystals, 83 quadrupole couplings of various elements lay typically 10% from the measured ones, and within 25% four times in five, though small ones can be far off."}, "notes": ["The gradients are for atoms at rest. Vzz is the tensor's principal value of largest size. A coupling is the size of eQVzz/h, for the isotope's tabulated quadrupole moment Q (Stone, IAEA, INDC(NDS)-0833, 2021). A site's number counts its element's sites in the structure's order."], "caution": "Some of these results are doubtful; see the notes after them.", "structure": {"cell": {"a": 5.396, "c": 23.345}, "sites": [["Y", "3a", 0, 0, 0], ["Y", "6c", 0, 0, 0.2512], ["Y", "6c", 0, 0, 0.4164], ["Co", "6c", 0, 0, 0.1207], ["B", "18g", 0.332, 0, 0.5]], "relaxed_in": "r²SCAN", "starting_structure": "a calculated one, made by putting other elements into a structure from the Materials Project or the Crystallography Open Database and relaxing it with the learned potential PET-OMat"}, "values": {"sites": {"Y1": {"Vzz_1e21_V_per_m2": -12.4, "asymmetry": 0.0}, "Y2": {"Vzz_1e21_V_per_m2": -9.23, "asymmetry": 0.0}, "Y3": {"Vzz_1e21_V_per_m2": -7.95, "asymmetry": 0.0}, "Co": {"Vzz_1e21_V_per_m2": -1.12, "asymmetry": 0.0, "isotope": "59Co", "quadrupole_coupling_size_MHz": 11.3, "highest_NQR_line_MHz": 2.43}, "B": {"Vzz_1e21_V_per_m2": 0.5, "asymmetry": 0.19, "Vzz_axis": "at 85° to its shortest bond (to B)", "isotope": "11B", "quadrupole_coupling_size_MHz": 0.486, "highest_NQR_line_MHz": 0.245}}}, "ground_state": {"method": "r²SCAN", "program": "dft", "energy_above_hull_meV_per_atom": 0, "magnetic_order": "none"}, "notes_on_the_results": {"notes": ["By Löwdin's projections, B's p orbital along the axis of Vzz holds 0.90 electrons, and the two across it 0.87 each on average. These counts move charge from anions to cations, so they compare only between sites with like neighbours, and to about 0.03 electron. In our tests an imbalance of under 0.2 electron followed the gradient poorly.", "At Y1, Y2, Y3 and Co, a coarser mesh of k-points may change the gradient by up to a quarter, or by 0.04 × 10²¹ V/m² where it is small."]}, "run_times": {"this_property": ["r²SCAN single point with electric field gradients (13 atoms, 1,323 k-points): 14 s on 16 vCPUs (AMD EPYC).", "r²SCAN single point with electric field gradients (13 atoms, 500 k-points): 20 s on 4 vCPUs (AMD EPYC).", "r²SCAN single point (13 atoms, 500 k-points): 24 s on 4 vCPUs (AMD EPYC).", "Together these used 6.7 vCPU-minutes."]}}